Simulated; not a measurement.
{"formula": "Ag2ZnF4", "space_group": "Pbam", "property": "relaxed structure and formation energy", "method": {"name": "r²SCAN", "program": "dft", "known_error": "On oxides and halides in our tests, it missed measured formation enthalpies by 0.07 eV per atom and volumes by 1% on average. Its competing phases and elements may have used any of our builds. Put on one zero, their energies agreed within 0.13 meV per atom in nine of ten, but about one magnetic run in fifty ended in another state."}, "notes": ["A learned potential took the relaxation's first steps, and DFT finished it. No distortion of lower symmetry was looked for, except any that an order of spins or orbitals brings, so the crystal may be unstable against one.", "The hull is built from a list of measured and predicted phases of these elements, in the same method. Most of those were relaxed by a learned potential and then loosely by DFT, which in a few left the potential's cell as it was.", "In our tests the cohesive energies of 22 transition metals missed by 0.4 eV per atom on average, and a compound carries its elements' errors in proportion.", "A label such as F1 counts that element's sites, in the structure's order.", "The formation energy is relative to fcc Ag, hcp Zn and F₂ molecules.", "Our list of phases has no other structure of this formula, so none was compared.", "r²SCAN puts Cu's and Ag's filled d levels too high, so such a compound's gap is typically 1 to 2 eV too narrow, and can close."], "structure": {"cell": {"a": 6.201, "b": 9.509, "c": 3.115}, "sites": [["Ag", "4g", 0.0485, 0.343, 0], ["Zn", "2b", 0, 0, 0.5], ["F", "4g", 0.1947, 0.0622, 0], ["F", "4h", 0.15, 0.8157, 0.5]], "relaxed_in": "r²SCAN", "before_relaxation": {"source": "a calculated one from the Open Quantum Materials Database", "space_group": "Pbam", "cell": {"a": 6.118, "b": 9.682, "c": 3.08}, "sites": [["Ag", "4g", 0.0559, 0.344, 0], ["Zn", "2b", 0, 0, 0.5], ["F", "4g", 0.2028, 0.0578, 0], ["F", "4h", 0.1381, 0.8119, 0.5]]}}, "values": {"formation_energy_eV_per_atom": -1.78, "energy_above_hull_meV_per_atom": 0, "cohesive_energy_eV_per_atom": 3.31, "band_gap_eV": 1.27, "gap_is_direct": false, "least_direct_gap_eV": 1.37, "density_g_per_cm3": 6.46, "volume_Å3_per_atom": 13.12, "magnetic_order": "none", "dimensions_of_bonding": 3, "is_polar": false, "nearest_neighbours_Å": {"Zn–F": 1.98, "Ag–F": 2.37}, "neighbours": {"Ag": "7 F at 2.37 to 2.82 Å and 3 Ag (1 at 3.05 and 2 at 3.12 Å)", "Zn": "6 F (2 at 1.98 and 4 at 2.06 Å) [ZnF₆ octahedron, angles 82 to 98°]", "F1": "2 Zn at 2.06 Å (98° apart) and 3 Ag (1 at 2.37, 1 at 2.62 and 1 at 2.82 Å)", "F2": "1 Zn at 1.98 Å and 4 Ag (2 at 2.45 and 2 at 2.49 Å)"}, "shortest_distances_of_other_pairs_Å": {"Zn–Zn": 3.12, "Ag–Zn": 3.53}, "lowest_mixture_of_other_formulas": [{"formula": "AgZnF3", "space_group": "R-3c", "share_of_atoms": 0.714, "formation_energy_eV_per_atom": -2.028, "structure_is_by_analogy": true}, {"formula": "AgF", "space_group": "P6_3/mmc", "share_of_atoms": 0.286, "formation_energy_eV_per_atom": -1.159, "structure_is_from": "our own calculations"}], "energy_above_that_mixture_meV_per_atom": 0}, "notes_on_the_results": {"notes": ["Through its 7 F, Ag shares faces with 2 Ag, edges with 3 Ag and 4 Zn, and corners with 6 Ag and 2 Zn. Through its 6 F, Zn shares edges with 8 Ag and 2 Zn, and corners with 4 Ag.", "The AgF in the mixture lies 20 meV per atom below a measured form, which is in space group Fm-3m (COD 9008598).", "The relaxed crystal is itself among the listed phases, one from OQMD.", "No lower state came from starting with parallel or opposed spins.", "The band gap is indirect, from the zone-boundary point k = (0, 0, 0.5) to Γ. The least direct gap lies at Γ. Here k is in the reciprocal axes of the conventional cell."]}, "run_times": {"relaxation_and_ground_state": ["The learned potential PET-MAD, first guess at the structure, which DFT may not use (14 atoms): 11 s on 4 vCPUs (Intel Xeon).", "r²SCAN single point, 3 runs (14 atoms): from 5 s (36 k-points, light settings) to 12 s (36 k-points, spin-polarised, light settings) on 4 vCPUs (AMD EPYC), summing to 29 s.", "r²SCAN relaxation (14 atoms, 48 k-points, 7 steps): 12 s on 4 vCPUs (AMD EPYC).", "r²SCAN relaxation (14 atoms, 216 k-points, 2 steps): 8 s on 16 vCPUs (AMD EPYC).", "r²SCAN single point with band energies (14 atoms, 48 k-points, bands at 97 k-points): 9 s on 16 vCPUs (AMD EPYC).", "r²SCAN single point with band energies (14 atoms, 48 k-points, bands at 8 k-points): 6 s on 4 vCPUs (AMD EPYC).", "Together these used 8.4 vCPU-minutes."]}}